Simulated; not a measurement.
{"formula": "BiBr2F", "space_group": "Immm", "property": "band gap", "method": {"name": "HSE06, without phonons or spin–orbit coupling, but for the values that name the coupling", "program": "dft", "known_error": "In our tests on 56 compounds of Tl, Pb or Bi, HSE06 without spin–orbit coupling missed the measured gap by 0.5 eV on average, and was usually too wide."}, "notes": ["HSE06's band edges were sought on its k-mesh, at points where the ground state's bands lie at or near their edges, and where its own levels pointed to a narrower gap. So a place that symmetry doesn't fix is usually taken from those bands, and is only rough.", "The change that spin–orbit coupling makes to the gap is from HSE06 made self-consistent with it.", "In our tests on 16 gaps under 4 eV, HSE06 with the coupling was 0.2 eV narrower than measured on average, and it can be 1 eV narrower in an ionic crystal.", "Coordinates of k are in the reciprocal axes of the conventional cell."], "values": {"band_gap_eV": 3.47, "gap_type": "indirect", "valence_top_at": "near k = (0.21, 0.45, 0)", "conduction_bottom_at": "near k = (0, 0.3, 1)", "least_direct_gap_eV": 3.59, "least_direct_gap_at": "zone-boundary point k = (0, 0.5, 0.5)", "band_gap_with_spin_orbit_eV": 2.59, "least_direct_gap_with_spin_orbit_eV": 2.67}, "structure": {"cell": {"a": 4.164, "b": 4.509, "c": 12.553}, "sites": [["Bi", "2a", 0, 0, 0], ["Br", "4j", 0.5, 0, 0.1584], ["F", "2d", 0.5, 0, 0.5]], "relaxed_in": "r²SCAN+rVV10", "starting_structure": "a calculated one, made by putting other elements into a structure from the Materials Project or the Crystallography Open Database and relaxing it with the learned potential PET-OMat"}, "ground_state": {"method": "r²SCAN+rVV10", "program": "dft", "energy_above_hull_meV_per_atom": 60, "band_gap_eV": 3.0, "band_gap_with_spin_orbit_eV": 2.16, "magnetic_order": "none"}, "notes_on_the_results": {"notes": ["The remaining notes are on the crystal's structure and ground state.", "The crystal's relaxation began in space group C2/m with 4 atoms in the primitive cell, and ended within 0.03 Å of the higher symmetry of space group Immm."]}, "run_times": {"this_property": ["HSE06 single point with band energies, 2 runs (4 atoms): 7 s (32 k-points, bands at 3 k-points) and 10 s (48 k-points, bands at 6 k-points) on 16 vCPUs.", "HSE06+SOC single point with band energies (4 atoms, 32 k-points, bands at 3 k-points): 35 s on 16 vCPUs (AMD EPYC).", "Together these used 14 vCPU-minutes."]}}